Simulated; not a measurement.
{"formula": "Y3Si5ON9", "space_group": "Pbcm", "property": "refractive index and optical absorption", "method": {"name": "r²SCAN by independent particles, moved to HSE06's gap, without excitons, local fields, phonons or spin–orbit coupling", "program": "dft", "known_error": "In our tests on 54 crystals with direct gaps over 1.2 eV, it missed the refractive index measured below the gap by 3% on average, while Abbe numbers were about a quarter too high, and absorption near the edge was often only half the measured."}, "notes": ["The onsets share the error of HSE06's gap. In our tests on 150 semiconductors to which it gave 1 to 4 eV, HSE06 missed the measured gap by 0.3 eV on average, and was up to about 1 eV too narrow in ionic ones.", "The remaining notes are on the crystal's structure and ground state.", "The gap in r²SCAN is typically 20 to 30% too narrow, by our tests."], "structure": {"cell": {"a": 4.974, "b": 16.15, "c": 10.664}, "sites": [["Y", "4d", 0.2961, 0.204, 0.25], ["Y", "8e", 0.3375, 0.0999, 0.5713], ["Si", "4c", 0.8176, 0.25, 0], ["Si", "4d", 0.2511, 0.83, 0.25], ["Si", "4d", 0.3901, 0.027, 0.25], ["Si", "8e", 0.1042, 0.5762, 0.1037], ["O", "4d", 0.0818, 0.3329, 0.25], ["N", "4a", 0, 0, 0], ["N", "4d", 0.0588, 0.0629, 0.25], ["N", "4d", 0.404, 0.9242, 0.25], ["N", "8e", 0.0231, 0.1706, 0.056], ["N", "8e", 0.3895, 0.7176, 0.621], ["N", "8e", 0.4471, 0.5676, 0.1203]], "relaxed_in": "r²SCAN", "starting_structure": "a measured one from the Crystallography Open Database"}, "values": {"refractive_index_at_long_wavelengths": 2.1, "electronic_permittivity": 4.39, "refractive_index_at_589_nm": 2.14, "refractive_index_at_589_nm_by_polarisation": {"along a": 2.12, "along b": 2.16, "along c": 2.14}, "birefringence_at_long_wavelengths": 0.027, "birefringence_at_589_nm": 0.033, "abbe_number": 35, "onset_of_direct_absorption_at_1_per_μm_eV": 4.63, "onset_above_band_gap_eV": 0.81, "onset_of_direct_absorption_at_10_per_μm_eV": 5.23, "direct_absorption_at_589_nm_per_μm": 0, "efficiency_of_an_ideal_solar_cell_0.5_μm_thick_by_direct_absorption_percent": 0.0}, "ground_state": {"method": "r²SCAN", "program": "dft", "energy_above_hull_meV_per_atom": 0, "magnetic_order": "none"}, "notes_on_the_results": {"notes": ["Every transition is moved up by 0.85 eV, which makes the least direct gap 4.32 eV, as in HSE06. The band gap in HSE06 is 3.82 eV, and without phonons nothing is absorbed between the two.", "The transition across r²SCAN's least direct gap, at Γ, is weak: its Kane energy 2|p|²/m is 0.02 eV, as a mean over polarisations (0.00 along a, 0.06 along b and 0.00 along c). The first transition at that point whose mean Kane energy is 1 eV or more lies 0.78 eV higher.", "Direct absorption that is under 1 per μm, but can still matter in a thick piece, begins at the least direct gap of 4.32 eV.", "Some polarisation reaches 1 per μm at 4.51 eV, and at 4.89 eV all of them do, a spread of 0.38 eV. By axis, it is first reached at 4.89 eV along a, 4.81 eV along b and 4.51 eV along c.", "Up to 11 eV, the mean ε₂, smoothed, has a peak of 6.8 at 8.6 eV."]}, "run_times": {"this_property": ["HSE06 single point with band energies (72 atoms, 8 k-points, bands at 4 k-points): 58 s on 32 vCPUs (AMD EPYC).", "r²SCAN single point with independent-particle optics, 2 runs (72 atoms, 30 k-points): 61 s (1 k-point for the optics, 166 empty bands) and 30 min (253 empty bands) on 16 vCPUs (AMD EPYC).", "Together these used 8.8 vCPU-hours."]}}